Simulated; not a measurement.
{"formula": "Cs4AgAuSb2", "space_group": "C2/m", "property": "orbital make-up of the electronic states", "method": {"name": "r²SCAN+rVV10, with Löwdin's projections of the states", "program": "our DFT code", "known_error": "In our tests on 61 crystals, our DFT code and VASP agreed within 0.05 eV on a centre and 1 point on a share nine times in ten, but another choice of orbitals often changes a share by 10 to 60% of itself, and typically moves a centre by 0.1 eV, or by 0.3 for an early metal's d and 0.7 for a metal's p."}, "notes": ["Our DFT code projects the states on free atoms' orbitals, made orthogonal by Löwdin's method, and our own script averages over energy, so counts and shares are approximate.", "A shell's centre is the mean energy of the middle 80% of its filled states, over all its element's atoms, and its marks are the means around their 10% and 90% points. Its count includes its share of the bonds, so a formally empty shell has one too.", "Energies are from the valence-band top, and states are counted down to −12 eV, or −17 for Cs 5p, Sb 5s and Sb 5p. A shell may have gaps between its marks, so its centre is a mean and needn't be a level. Weight in a distant band can pull a mark far out, and the centre too.", "The shares of the highest filled and the lowest empty state are means over any states that are degenerate with them. Those within 0.3 eV can differ, since a flatter band nearby can outweigh that state.", "The empty d shell of Cs isn't projected on, so the other atoms' shares take in part of that weight.", "These states are calculated without spin–orbit coupling, which would split Au 5d, Cs 5p and Sb 5p.", "The remaining notes are on the crystal's structure and ground state.", "The gap in r²SCAN+rVV10 is typically 20 to 30% too narrow, by our tests."], "caution": "Some of these results are doubtful; see the notes after them.", "structure": {"cell": {"a": 8.208, "b": 11.53, "c": 6.857, "beta": 89.72}, "sites": [["Cs", "8j", 0.1644, 0.3318, 0.2533], ["Ag", "2a", 0, 0, 0], ["Au", "2c", 0, 0, 0.5], ["Sb", "4i", 0.2493, 0, 0.2505]], "relaxed_in": "r²SCAN+rVV10", "starting_structure": "a calculated one from the Open Quantum Materials Database"}, "values": {"filled_shells": {"Cs 5p": {"electrons_per_atom": 6.0, "centre_eV": -9.73, "lower_mark_eV": -10.2, "upper_mark_eV": -9.2}, "Ag 4d": {"electrons_per_atom": 9.9, "centre_eV": -4.09, "lower_mark_eV": -4.5, "upper_mark_eV": -3.5}, "Au 5d": {"electrons_per_atom": 9.8, "centre_eV": -3.58, "lower_mark_eV": -4.2, "upper_mark_eV": -3.0}, "Sb 5s": {"electrons_per_atom": 1.7, "centre_eV": -8.22, "lower_mark_eV": -9.5, "upper_mark_eV": -5.2}, "Sb 5p": {"electrons_per_atom": 4.5, "centre_eV": -1.13, "lower_mark_eV": -3.8, "upper_mark_eV": -0.2}}, "shares_within_0.3_eV_of_the_valence_band_top_percent": {"Sb 5p": 76, "Au 5d": 6, "Ag 4d": 2, "the rest": 16}, "shares_within_0.3_eV_of_the_conduction_band_bottom_percent": {"Sb 5p": 7, "Sb 5s": 2, "the rest": 90}, "shares_of_the_highest_filled_state_percent": {"Sb 5p": 76, "Au 5d": 6, "Ag 4d": 3, "the rest": 15}, "shares_of_the_lowest_empty_state_percent": {"Sb 5p": 7, "Sb 5s": 3, "the rest": 90}}, "ground_state": {"method": "r²SCAN+rVV10", "program": "our DFT code", "energy_above_hull_meV_per_atom": 1, "magnetic_order": "none"}, "notes_on_the_results": {"notes": ["The highest energy at which Cs 5p holds most of the states is −9.23 eV, and the next band begins 0.20 eV above that.", "The rest of the states lies in shells that aren't named, such as most elements' outer s, or in no orbital, as between the atoms. At the conduction-band bottom it is so large that the named shells are a poor description. Most metals' empty p shells aren't projected on, so their neighbours' counts and shares take in part of that weight."]}, "run_times": {"this_property": ["Our DFT code, r²SCAN+rVV10 single point with density of states (8 atoms, 4×4×4 k-mesh, 648-point k-mesh for the density of states): 19 s on 16 vCPUs (AMD EPYC)."]}}